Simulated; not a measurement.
{"formula": "Cs2TlMoBr6", "space_group": "Fm-3m", "property": "effective masses", "method": {"name": "r²SCAN+U+rVV10 without spin–orbit coupling or phonons, as the bare bands' conductivity masses, averaged over each edge's carriers at 300 K", "program": "The DFT code and BoltzTraP2 26.3.1", "known_error": "We have no test on magnets, whose masses depend strongly on the functional and the U."}, "notes": ["The distance to the next band is the least at one k-point, among the states within 0.1 eV of the edge.", "The masses are averaged over magnetic domains.", "Spin–orbit coupling on its heavy atoms can change the masses markedly.", "The moments are held in their order, which a real crystal may have lost at 300 K. Another order, even of nearly the same energy, can halve or double a heavy mass.", "These masses can depend strongly on the U, and with the same U two codes differed by a quarter in one of our tests. Real carriers in such a crystal may hop as small polarons, which are left out.", "The remaining notes are on the crystal's structure and ground state.", "r²SCAN+U+rVV10 can choose the wrong magnetic order, or give one to a crystal that really has none."], "caution": "The crystal's structure or ground state is in some doubt; see the notes after the results.", "values": {"electron_mass_mₑ": 1.4, "electron_density_of_states_mass_mₑ": 6.3, "effective_density_of_conduction_states_at_300_K_per_cm3": 3.9e+20, "distance_to_the_next_conduction_band_of_its_spin_eV": 0.0, "hole_mass_mₑ": 0.47, "hole_density_of_states_mass_mₑ": 1.1, "effective_density_of_valence_states_at_300_K_per_cm3": 3e+19, "distance_to_the_next_valence_band_of_its_spin_eV": 0.19}, "structure": {"cell": {"a": 11.384}, "sites": [["Cs", "8c", 0.25, 0.25, 0.25], ["Tl", "4a", 0, 0, 0], ["Mo", "4b", 0.5, 0.5, 0.5], ["Br", "24e", 0.2705, 0, 0]], "relaxed_in": "r²SCAN+U+rVV10 (U = 2.7 eV on Mo)", "starting_structure": "a calculated one from the Open Quantum Materials Database"}, "ground_state": {"method": "r²SCAN+U+rVV10", "program": "dft", "energy_above_hull_meV_per_atom": 27, "magnetic_order": "antiferromagnetic"}, "notes_on_the_results": {"notes": ["Two bands of one spin meet at the conduction bottom, to within 5 meV.", "The magnetic cell is twice as large as the crystal's primitive cell. That folds the bands, so the next band can be the same one, brought from another wavevector.", "The remaining notes are on the crystal's structure and ground state.", "The gap in r²SCAN+U+rVV10 may be too narrow, but a U on Mo or W can also open a gap in a crystal that is really a metal."]}, "run_times": {"this_property": ["r²SCAN+U+rVV10 single point with band energies, 7 runs (20 atoms, 64 k-points, spin-polarised): from 10 s (bands at 1 k-point) to 3.2 min (bands at 320 k-points) on 16 vCPUs (Intel Xeon), summing to 12 min.", "BoltzTraP2, band interpolation and Boltzmann transport (20 atoms, 14 bands, 452 irreducible k-points): 14 s on 4 vCPUs (Intel Xeon).", "Together these used 3.2 vCPU-hours."]}}